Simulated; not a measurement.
{"formula": "FrCuO2", "space_group": "Cmcm", "property": "spin–orbit splittings at the band edges", "method": {"name": "r²SCAN with spin–orbit coupling", "program": "dft", "known_error": "In our tests on 11 semiconductors with no atom heavier than tellurium, r²SCAN's split-off energies were typically 5% under the measured ones (in Carrier and Wei, arXiv:cond-mat/0403409), while its gaps are usually too narrow, and its spin splittings have had only one test against measurement (Sakano et al., arXiv:1205.3005)."}, "notes": ["The bands, and so the gap, were made self-consistent with spin–orbit coupling, with no atom moved.", "The crystal has an inversion, which with time reversal keeps every level twofold, so no band's spins are split.", "Coordinates of k are in the reciprocal axes of the conventional cell.", "The remaining notes are on the crystal's structure and ground state.", "Nearly all the compounds of Fr from which the hull is built are copies of like elements' compounds, so a missing competing phase is likelier than usual.", "In our tests on oxides and fluorides of Cu or Ag that is beyond divalent, the gap in r²SCAN was typically 45 to 65% narrower than HSE06's, which may itself be too wide."], "values": {"r²SCAN_gap_without_the_coupling_eV": 1.34, "r²SCAN_gap_with_the_coupling_eV": 1.32, "valence_top_at": "Γ", "conduction_bottom_at": "near k = (0, 0, 0.46)", "valence_spin_splitting_meV": 0, "valence_spin_splitting_coefficient_α_eV_Å": 0, "conduction_spin_splitting_meV": 0, "conduction_spin_splitting_coefficient_α_eV_Å": 0}, "structure": {"cell": {"a": 5.568, "b": 12.168, "c": 5.422}, "sites": [["Fr", "4c", 0, 0.1804, 0.25], ["Cu", "4c", 0, 0.4985, 0.25], ["O", "8f", 0, 0.4003, 0.5028]], "relaxed_in": "r²SCAN", "starting_structure": "a guess, made by putting other elements into another crystal's structure, with its cell estimated from like compounds, by learned potentials and a fit to DFT's volumes"}, "ground_state": {"method": "r²SCAN", "program": "dft", "energy_above_hull_meV_per_atom": 0, "magnetic_order": "none"}, "notes_on_the_results": {"notes": ["Without the coupling, neither edge is a threefold level that lies clear of the other bands, so no split-off energy is given."]}, "run_times": {"this_property": ["r²SCAN+SOC single point with band energies (8 atoms, 48 k-points, with a search for the band edges over many further k-points): 2.8 min on 16 vCPUs (Intel Xeon)."]}}